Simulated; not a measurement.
{"formula": "TiRhAu4", "space_group": "Cm", "property": "relaxed structure and formation energy", "method": {"name": "r²SCAN", "program": "our DFT code", "known_error": "On alloys and other crystals with few anions or none in our tests, it missed measured formation enthalpies by 0.05 eV per atom and volumes by 1.5% on average. Its competing phases and elements may have used any of our builds. Put on one zero, their energies agreed within 0.13 meV per atom in nine of ten, but about one magnetic run in fifty ended in another state."}, "notes": ["A learned potential took the relaxation's first steps, and DFT finished it. No distortion of lower symmetry was looked for, except any that an order of spins or orbitals brings, so the crystal may be unstable against one.", "The values with spin–orbit coupling rest on a further run, with no atom moved. All the others leave it out. In our tests on six compounds, our DFT code and VASP differed by 0.01 eV per atom on average in the coupling's effect on the formation energy.", "The hull is built from a list of measured and predicted phases of these elements, in the same method. Most of those were relaxed by a learned potential and then loosely by DFT, which in a few left the potential's cell as it was.", "In our tests the cohesive energies of 22 transition metals missed by 0.4 eV per atom on average, and a compound carries its elements' errors in proportion.", "The states at the Fermi level are averaged over about 0.1 eV.", "A label such as Au1 counts that element's sites, in the structure's order.", "The formation energy is relative to ω-Ti (lower in r²SCAN than its usual form), fcc Rh and fcc Au.", "Our list of phases has no other structure of this formula, so none was compared."], "structure": {"cell": {"a": 5.012, "b": 8.574, "c": 5.06, "beta": 112.6}, "sites": [["Ti", "2a", 0, 0, 0], ["Rh", "2a", 0.3989, 0, 0.4002], ["Au", "4b", 0.4326, 0.3376, 0.4662], ["Au", "4b", 0.4697, 0.1642, 0.9438]], "relaxed_in": "r²SCAN", "before_relaxation": {"source": "a calculated one from the Alexandria database", "space_group": "Cm", "cell": {"a": 5.056, "b": 8.64, "c": 5.087, "beta": 112.33}, "sites": [["Ti", "2a", 0, 0, 0], ["Rh", "2a", 0.4075, 0, 0.4108], ["Au", "4b", 0.4378, 0.3374, 0.4677], ["Au", "4b", 0.4703, 0.1645, 0.9486]]}}, "values": {"formation_energy_eV_per_atom": -0.236, "energy_above_hull_meV_per_atom": 98, "cohesive_energy_eV_per_atom": 4.21, "band_gap_eV": 0.0, "states_at_fermi_level_per_eV_per_atom": 0.61, "unenhanced_sommerfeld_coefficient_mJ_per_K2_per_mol_of_atoms": 1.44, "density_g_per_cm3": 15.53, "volume_Å3_per_atom": 16.73, "magnetic_order": "none", "formation_energy_with_spin_orbit_eV_per_atom": -0.256, "band_gap_with_spin_orbit_eV": 0.0, "states_at_fermi_level_with_spin_orbit_per_eV_per_atom": 0.61, "dimensions_of_bonding": 3, "is_polar": true, "nearest_neighbours_Å": {"Ti–Rh": 2.23, "Au–Au": 2.77}, "neighbours": {"Ti": "1 Rh at 2.23 Å and 10 Au at 2.85 to 2.94 Å", "Rh": "1 Ti at 2.23 Å and 10 Au at 2.84 to 2.99 Å", "Au1": "7 Au at 2.77 to 3.10 Å, 3 Rh (1 at 2.85, 1 at 2.91 and 1 at 2.92 Å) and 2 Ti at 2.87 and 2.94 Å [cuboctahedron]", "Au2": "7 Au at 2.77 to 3.10 Å, 2 Rh at 2.84 and 2.99 Å and 3 Ti (1 at 2.85, 1 at 2.89 and 1 at 2.92 Å) [cuboctahedron]"}, "lowest_mixture_of_other_formulas": [{"formula": "TiRhAu2", "space_group": "P4/nmm", "share_of_atoms": 0.667, "formation_energy_eV_per_atom": -0.501, "structure_is_from": "Alexandria"}, {"formula": "Au", "share_of_atoms": 0.333}], "energy_above_that_mixture_meV_per_atom": 98}, "notes_on_the_results": {"notes": ["No lower state came from starting with parallel or opposed spins."]}, "run_times": {"relaxation_and_ground_state": ["The learned potential PET-MAD, first guess at the structure, which DFT may not use (6 atoms): 10 s on 4 vCPUs (AMD EPYC).", "Our DFT code, r²SCAN single point, 3 runs (6 atoms): from 27 s (100 k-points, spin-polarised) to 58 s (864 k-points) on 4 vCPUs (Intel Xeon), summing to 1.9 min.", "Our DFT code, r²SCAN single point, 7 runs (spin-polarised, light settings): from 10 s (6 atoms, 8×8×8 k-mesh) to 50 s (12 atoms, 256 k-points) on 16 vCPUs, summing to 2.6 min.", "Our DFT code, r²SCAN relaxation (6 atoms, 448 k-points, 7 steps): 13 s on 16 vCPUs (AMD EPYC).", "Our DFT code, r²SCAN single point with band energies (6 atoms, 8×8×8 k-mesh, bands at 631 k-points): 15 s on 16 vCPUs (AMD EPYC).", "Our DFT code, r²SCAN single point with density of states (6 atoms, 192 k-points, 1,536-point k-mesh for the density of states): 19 s on 16 vCPUs (Intel Xeon).", "Our DFT code, r²SCAN+SOC single point with density of states (6 atoms, 192 k-points, 1,536-point k-mesh for the density of states): 69 s on 16 vCPUs (Intel Xeon).", "Together these used 81 vCPU-minutes."]}}